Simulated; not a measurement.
{"series": "Responses to fields and strains: AlN with 16 Gd on cation sites, in a cell of 48 formula units, as a film", "what_changes": "the strain", "about": "These values are gathered from the members' own records, and the series may have further members that aren't given here. A pair of members is compared in the methods that have both. The methods disagree on it if two put it in opposite orders, each by more than any stated margin, and it's otherwise too close to tell if one is within that margin. Signs are counted likewise. A percentage is null where the mean size is within the margin. Agreement between methods doesn't show that they're right.", "quantities": [{"quantity": "the wurtzite phase's static permittivity along c", "methods_and_checks": ["DFT, for one domain at 0 K, from structures that the learned potential PET-MAD proposed. Each functional has its own relaxations. Against measurements, the static permittivity of stress-free cells in r²SCAN+rVV10 had errors of −35 to +15% (9 values) in AlN and its alloys."], "members": [{"member": "-3%", "r²SCAN+rVV10": 12.5, "r²SCAN": 12.55, "PBEsol": 13.14, "LDA": 12.92}, {"member": "-2%", "r²SCAN+rVV10": 12.75, "r²SCAN": 12.82, "PBEsol": 13.4, "LDA": 13.15}, {"member": "-1%", "r²SCAN+rVV10": 13.2, "r²SCAN": 13.28, "PBEsol": 13.87, "LDA": 13.59}, {"member": "0%", "r²SCAN+rVV10": 13.77, "r²SCAN": 13.88, "PBEsol": 14.49, "LDA": 14.17}, {"member": "1%", "r²SCAN+rVV10": 14.35, "r²SCAN": 14.48, "PBEsol": 15.14, "LDA": 14.77}, {"member": "2%", "r²SCAN+rVV10": 14.81, "r²SCAN": 14.96, "PBEsol": 15.72, "LDA": 15.31}, {"member": "3%", "r²SCAN+rVV10": 15.15, "r²SCAN": 15.31, "PBEsol": 16.2, "LDA": 15.74}], "agreement": {"margin": 0.05, "all methods": {"on_each_member's_sign": {"agree": 7, "disagree": 0}, "on_each_pair's_order": {"agree": 21, "disagree": 0}}, "r²SCAN against r²SCAN+rVV10": {"on_each_member's_sign": {"agree": 7, "disagree": 0}, "on_each_pair's_order": {"agree": 21, "disagree": 0}, "mean_difference": 0.107, "mean_absolute_difference_as_percent_of_the_mean_size": 0.8, "mean_absolute_difference_in_changes_between_members_as_percent_of_their_mean_size": 4.1}, "PBEsol against r²SCAN+rVV10": {"on_each_member's_sign": {"agree": 7, "disagree": 0}, "on_each_pair's_order": {"agree": 21, "disagree": 0}, "mean_difference": 0.776, "mean_absolute_difference_as_percent_of_the_mean_size": 5.6, "mean_absolute_difference_in_changes_between_members_as_percent_of_their_mean_size": 14.1}, "LDA against r²SCAN+rVV10": {"on_each_member's_sign": {"agree": 7, "disagree": 0}, "on_each_pair's_order": {"agree": 21, "disagree": 0}, "mean_difference": 0.446, "mean_absolute_difference_as_percent_of_the_mean_size": 3.2, "mean_absolute_difference_in_changes_between_members_as_percent_of_their_mean_size": 6.2}}}, {"quantity": "the wurtzite phase's e33, in C/m²", "methods_and_checks": ["DFT, for one domain at 0 K, from structures that the learned potential PET-MAD proposed. Each functional has its own relaxations. Against measurements, the constants e of stress-free cells in r²SCAN+rVV10 had errors of −13 to +24% (14 values) in AlN and its alloys."], "members": [{"member": "-3%", "r²SCAN+rVV10": 1.01, "r²SCAN": 0.96, "PBEsol": 1.08, "LDA": 1.13}, {"member": "-2%", "r²SCAN+rVV10": 1.31, "r²SCAN": 1.25, "PBEsol": 1.39, "LDA": 1.45}, {"member": "-1%", "r²SCAN+rVV10": 1.58, "r²SCAN": 1.52, "PBEsol": 1.68, "LDA": 1.75}, {"member": "0%", "r²SCAN+rVV10": 1.81, "r²SCAN": 1.75, "PBEsol": 1.93, "LDA": 2.01}, {"member": "1%", "r²SCAN+rVV10": 1.99, "r²SCAN": 1.93, "PBEsol": 2.14, "LDA": 2.21}, {"member": "2%", "r²SCAN+rVV10": 2.14, "r²SCAN": 2.08, "PBEsol": 2.31, "LDA": 2.38}, {"member": "3%", "r²SCAN+rVV10": 2.28, "r²SCAN": 2.24, "PBEsol": 2.47, "LDA": 2.53}], "agreement": {"margin": 0.015, "all methods": {"on_each_member's_sign": {"agree": 7, "disagree": 0}, "on_each_pair's_order": {"agree": 21, "disagree": 0}}, "r²SCAN against r²SCAN+rVV10": {"on_each_member's_sign": {"agree": 7, "disagree": 0}, "on_each_pair's_order": {"agree": 21, "disagree": 0}, "mean_difference": -0.0557, "mean_absolute_difference_as_percent_of_the_mean_size": 3.2, "mean_absolute_difference_in_changes_between_members_as_percent_of_their_mean_size": 1.4}, "PBEsol against r²SCAN+rVV10": {"on_each_member's_sign": {"agree": 7, "disagree": 0}, "on_each_pair's_order": {"agree": 21, "disagree": 0}, "mean_difference": 0.126, "mean_absolute_difference_as_percent_of_the_mean_size": 7.3, "mean_absolute_difference_in_changes_between_members_as_percent_of_their_mean_size": 10.0}, "LDA against r²SCAN+rVV10": {"on_each_member's_sign": {"agree": 7, "disagree": 0}, "on_each_pair's_order": {"agree": 21, "disagree": 0}, "mean_difference": 0.191, "mean_absolute_difference_as_percent_of_the_mean_size": 11.1, "mean_absolute_difference_in_changes_between_members_as_percent_of_their_mean_size": 10.9}}}, {"quantity": "the wurtzite phase's d33 with its plane clamped, in pm/V", "methods_and_checks": ["DFT, for one domain at 0 K, from structures that the learned potential PET-MAD proposed. Each functional has its own relaxations. Against measurements, the constants d of stress-free cells in r²SCAN+rVV10 had errors of −22 to +28% (9 values) in AlN and its alloys."], "members": [{"member": "-3%", "r²SCAN+rVV10": 3.51, "r²SCAN": 3.37, "PBEsol": 3.99, "LDA": 3.97}, {"member": "-2%", "r²SCAN+rVV10": 4.89, "r²SCAN": 4.7, "PBEsol": 5.54, "LDA": 5.53}, {"member": "-1%", "r²SCAN+rVV10": 6.31, "r²SCAN": 6.09, "PBEsol": 7.2, "LDA": 7.18}, {"member": "0%", "r²SCAN+rVV10": 7.6, "r²SCAN": 7.38, "PBEsol": 8.79, "LDA": 8.72}, {"member": "1%", "r²SCAN+rVV10": 8.7, "r²SCAN": 8.5, "PBEsol": 10.21, "LDA": 10.04}, {"member": "2%", "r²SCAN+rVV10": 9.7, "r²SCAN": 9.53, "PBEsol": 11.51, "LDA": 11.22}, {"member": "3%", "r²SCAN+rVV10": 10.75, "r²SCAN": 10.66, "PBEsol": 12.77, "LDA": 12.34}], "agreement": {"margin": 0.05, "all methods": {"on_each_member's_sign": {"agree": 7, "disagree": 0}, "on_each_pair's_order": {"agree": 21, "disagree": 0}}, "r²SCAN against r²SCAN+rVV10": {"on_each_member's_sign": {"agree": 7, "disagree": 0}, "on_each_pair's_order": {"agree": 21, "disagree": 0}, "mean_difference": -0.176, "mean_absolute_difference_as_percent_of_the_mean_size": 2.4, "mean_absolute_difference_in_changes_between_members_as_percent_of_their_mean_size": 1.7}, "PBEsol against r²SCAN+rVV10": {"on_each_member's_sign": {"agree": 7, "disagree": 0}, "on_each_pair's_order": {"agree": 21, "disagree": 0}, "mean_difference": 1.22, "mean_absolute_difference_as_percent_of_the_mean_size": 16.6, "mean_absolute_difference_in_changes_between_members_as_percent_of_their_mean_size": 22.4}, "LDA against r²SCAN+rVV10": {"on_each_member's_sign": {"agree": 7, "disagree": 0}, "on_each_pair's_order": {"agree": 21, "disagree": 0}, "mean_difference": 1.08, "mean_absolute_difference_as_percent_of_the_mean_size": 14.7, "mean_absolute_difference_in_changes_between_members_as_percent_of_their_mean_size": 16.7}}}, {"quantity": "the wurtzite phase's thickness coupling kt², in %", "methods_and_checks": ["DFT, for one domain at 0 K, from structures that the learned potential PET-MAD proposed. Each functional has its own relaxations. Against measurements, the coupling of stress-free cells in r²SCAN+rVV10 had errors of −4 to +94% (7 values) in AlN and its alloys."], "members": [{"member": "-3%", "r²SCAN+rVV10": 3.1, "r²SCAN": 2.8, "PBEsol": 3.6, "LDA": 3.8}, {"member": "-2%", "r²SCAN+rVV10": 5.4, "r²SCAN": 4.9, "PBEsol": 6.1, "LDA": 6.4}, {"member": "-1%", "r²SCAN+rVV10": 7.9, "r²SCAN": 7.3, "PBEsol": 9.0, "LDA": 9.5}, {"member": "0%", "r²SCAN+rVV10": 10.2, "r²SCAN": 9.5, "PBEsol": 11.7, "LDA": 12.2}, {"member": "1%", "r²SCAN+rVV10": 12.0, "r²SCAN": 11.4, "PBEsol": 14.0, "LDA": 14.5}, {"member": "2%", "r²SCAN+rVV10": 13.6, "r²SCAN": 13.0, "PBEsol": 16.1, "LDA": 16.5}, {"member": "3%", "r²SCAN+rVV10": 15.4, "r²SCAN": 15.0, "PBEsol": 18.0, "LDA": 18.3}], "agreement": {"margin": 0.15, "all methods": {"on_each_member's_sign": {"agree": 7, "disagree": 0}, "on_each_pair's_order": {"agree": 21, "disagree": 0}}, "r²SCAN against r²SCAN+rVV10": {"on_each_member's_sign": {"agree": 7, "disagree": 0}, "on_each_pair's_order": {"agree": 21, "disagree": 0}, "mean_difference": -0.529, "mean_absolute_difference_as_percent_of_the_mean_size": 5.5, "mean_absolute_difference_in_changes_between_members_as_percent_of_their_mean_size": 3.0}, "PBEsol against r²SCAN+rVV10": {"on_each_member's_sign": {"agree": 7, "disagree": 0}, "on_each_pair's_order": {"agree": 21, "disagree": 0}, "mean_difference": 1.56, "mean_absolute_difference_as_percent_of_the_mean_size": 16.1, "mean_absolute_difference_in_changes_between_members_as_percent_of_their_mean_size": 18.8}, "LDA against r²SCAN+rVV10": {"on_each_member's_sign": {"agree": 7, "disagree": 0}, "on_each_pair's_order": {"agree": 21, "disagree": 0}, "mean_difference": 1.94, "mean_absolute_difference_as_percent_of_the_mean_size": 20.1, "mean_absolute_difference_in_changes_between_members_as_percent_of_their_mean_size": 19.7}}}, {"quantity": "the wurtzite phase's C33, in GPa", "methods_and_checks": ["DFT, for one domain at 0 K, from structures that the learned potential PET-MAD proposed. Each functional has its own relaxations. Against measurements, the stiffness of stress-free cells in r²SCAN+rVV10 had errors of −16 to +14% (19 values) in AlN and its alloys."], "members": [{"member": "-3%", "r²SCAN+rVV10": 288.0, "r²SCAN": 285.0, "PBEsol": 272.0, "LDA": 286.0}, {"member": "-2%", "r²SCAN+rVV10": 268.0, "r²SCAN": 266.0, "PBEsol": 250.0, "LDA": 262.0}, {"member": "-1%", "r²SCAN+rVV10": 251.0, "r²SCAN": 250.0, "PBEsol": 233.0, "LDA": 244.0}, {"member": "0%", "r²SCAN+rVV10": 238.0, "r²SCAN": 238.0, "PBEsol": 220.0, "LDA": 230.0}, {"member": "1%", "r²SCAN+rVV10": 229.0, "r²SCAN": 228.0, "PBEsol": 210.0, "LDA": 220.0}, {"member": "2%", "r²SCAN+rVV10": 220.0, "r²SCAN": 219.0, "PBEsol": 201.0, "LDA": 212.0}, {"member": "3%", "r²SCAN+rVV10": 212.0, "r²SCAN": 210.0, "PBEsol": 193.0, "LDA": 205.0}], "agreement": {"margin": 1.5, "all methods": {"on_each_member's_sign": {"agree": 7, "disagree": 0}, "on_each_pair's_order": {"agree": 21, "disagree": 0}}, "r²SCAN against r²SCAN+rVV10": {"on_each_member's_sign": {"agree": 7, "disagree": 0}, "on_each_pair's_order": {"agree": 21, "disagree": 0}, "mean_difference": -1.43, "mean_absolute_difference_as_percent_of_the_mean_size": 0.6, "mean_absolute_difference_in_changes_between_members_as_percent_of_their_mean_size": 3.5}, "PBEsol against r²SCAN+rVV10": {"on_each_member's_sign": {"agree": 7, "disagree": 0}, "on_each_pair's_order": {"agree": 21, "disagree": 0}, "mean_difference": -18.1, "mean_absolute_difference_as_percent_of_the_mean_size": 7.4, "mean_absolute_difference_in_changes_between_members_as_percent_of_their_mean_size": 3.5}, "LDA against r²SCAN+rVV10": {"on_each_member's_sign": {"agree": 7, "disagree": 0}, "on_each_pair's_order": {"agree": 21, "disagree": 0}, "mean_difference": -6.71, "mean_absolute_difference_as_percent_of_the_mean_size": 2.8, "mean_absolute_difference_in_changes_between_members_as_percent_of_their_mean_size": 7.5}}}]}